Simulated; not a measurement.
{"title": "Selective deposition: binding and first reactions of TiCl₄ [titanium tetrachloride] on bare W(110)", "notation": "A star marks what is bound to the surface.", "series": [{"series": "Selective deposition: TiCl₄ [titanium tetrachloride] on each surface", "what_changes": "the surface"}, {"series": "Selective deposition: each precursor on bare W(110)", "what_changes": "the precursor"}], "method": {"slab": "The slab was cut from the bulk crystal, with 4 atomic layers. The lowest 2 are held at the bulk's places. For this record DFT relaxed all but the 32 held atoms of the slab's 64 (W₆₄), in a periodic cell of 10.95 by 10.95 Å at 109° (1.13 nm²) that is 25 Å high.", "dft": "Plane-wave PAW DFT, with a cutoff of 510 eV (around which the plane waves fade out), a 3×3 mesh of k-points centred on Γ, Gaussian smearing of 0.2 eV and a dipole correction. Each gas is one molecule in a box, at the same cutoff. Structures were converged on r²SCAN+rVV10's own forces, to 0.03 eV/Å unless a doubt says otherwise, by our optimiser, in which a learned potential only chooses the next point. Each energy is then a single point with a search for lower electronic states, magnetic ones included. The values in optB88-vdW, rev-vdW-DF2 and RPBE are such single points on r²SCAN+rVV10's structures, and not those methods' own minima or saddles. RPBE has no dispersion term, so can put a state that dispersion binds, as it does a large adsorbed molecule, far too high.", "search_for_poses": "Poses of the whole molecule were proposed by the learned potential PET-MAD-S 1.6.0 and another learned potential, from 208 starts and by brief heating. DFT relaxed 6 of the lowest. The bound state is the lowest that stayed whole, of those and of the reactions' own starts, and a lower one may exist.", "search_for_reactions": "The sorts of reaction were chosen by rule, from the molecule's groups and the face's sites. Each was searched with the potential PET-MAD (PET-MAD-S 1.6, learned from r²SCAN without spin), with D3(BJ) added, from many docked starts at a few sites of each kind and from the lowest poses, by climbing from half-made bonds and by driving them. DFT followed the likeliest paths of the likeliest sorts, going by their tops and by how firmly their products are held. A product is its own path's, and a lower one may lie at another site. No barrier was searched for between the gas, the bound state and a path's own start. A lower path, or another reaction altogether, may exist.", "warnings": "The optimiser's points go through the program's interface for dynamics, which can warn of a trajectory's energy whenever the search jumps to an unrelated structure. A real change of electronic state at a given structure shows against its single point, and is then listed as a doubt.", "states": "All of these are r²SCAN+rVV10's, unless a key names another method. An atom's number is its place in the cell, and a bonded neighbour is any atom within about 1.3 times the sum of the covalent radii, which at a saddle can be a mere contact. Energies count from the surface before the step, with any arriving gas far away. An imaginary wavenumber is from DFT's curvature along a direction that the optimiser's model gave, so its size is a lower limit. Where a molecule has no bound empty level, its LUMO is a state of its box. A d band's centre is taken from 10 eV below the Fermi level to 5 eV above. The dipole is the whole cell's, and is positive where its positive end is on top. Positions are those of the molecule and the atoms that hold it, with the vacuum along +z."}, "known_errors": ["This method's transition states missed our check against measurements: r²SCAN+rVV10 put 18 of 19, mostly of small molecules on silicon and metals, lower against the gas than experiments do, and was off by 0.38 eV on average (76% of their mean size, or 3.7 decades in a rate at 250 °C), and rev-vdW-DF2 by 0.30 eV (59%). A second check judged r²SCAN+rVV10's mean errors by pass marks that we fixed beforehand. Its measurements are mostly of small molecules, and its desorptions mostly of weakly bound ones, near 200 K. The 55 free-energy barriers to desorption from metals were 22% off, mostly too high, which passes, but is no better than guessing one value for all (rev-vdW-DF2 was 30% off, mostly too low, and misses). Without Au and Ag r²SCAN+rVV10's error is 32%, which would miss. The 31 on bare oxides and graphite were 18% off, which passes (rev-vdW-DF2 was 29% off, and misses). The 20 prefactors of desorption were 1.5 decades off, mostly too high, which only just passes, but is no better than guessing one value for all. The 16 free-energy barriers to a first reaction on metals were 26% off, mostly too low, which misses (rev-vdW-DF2 was 26% off, mostly too low, and misses). The 14 free-energy barriers to a layer's decomposition on metals were 51% off, mostly too high, which misses, and is no better than guessing one value for all (rev-vdW-DF2 was 50% off, and misses). The worst was four times too high, in a perfect layer that left its fragments no free site, and 3 more layers gave no value. The 10 chances that a precursor reacts at a collision were 4.2 decades off, too high in 8, which misses, and is no better than guessing one value for all (rev-vdW-DF2 was 4.0 decades off, too high in 8, and misses). About half of those references are our estimates from the dose that saturates a face, whereas the calculation is for its best site. The 12 chances that H₂ or CH₄ reacts at a collision with a metal were 1.6 decades off, too high in 12, which passes (rev-vdW-DF2 was 1.0 decades off, too high in 10, and passes). The 43 full layers' densities were 27% off, which misses. On metals the outcome was right for 42 of 43 molecules that react on heating, and 18 of 27 that leave whole, which misses. Another 5 of its slowest cases hadn't ended. No rate was checked for a precursor of Mo, Ru or Hf, on a native oxide, or for any precursor on a layer.", "In r²SCAN+rVV10, 39 bound states moved by 0.02 eV on average (1% of the binding), and by 0.2 eV at most. The tops of 34 fastest reactions moved by 0.11 eV (11% of the barrier): four were lower by 0.1 to 0.5 eV, and three were higher, the worst by 0.8 and 1.2 eV. Once a slower reaction's top fell by 0.5 eV, which made it the fastest. Both searches share their potentials and their rules for sites, so they can miss the same path.", "Outside the rates, energies are electronic ones, extrapolated to no smearing, with no zero-point, thermal or entropy terms and no spin–orbit coupling. They hold for this slab and coverage, and the slab's size wasn't varied for this case.", "The face is one ideal slab, without steps, defects or impurities other than any that its description names, and it carries one such molecule in each cell.", "These are calculated steps on ideal slabs, and no forecast of whether or where a film grows, even where the methods agree. A rule that we built on such steps called 22 of 50 published cases of selective deposition rightly (44%), where always saying “no selectivity” gets 25."], "binding": {"value": {"quantity": "adsorption energy, which is negative where it binds. With its sign turned it's the barrier to desorption, if none lies in the way of adsorption", "eV": {"r²SCAN+rVV10": -3.78, "optB88-vdW": -3.31, "rev-vdW-DF2": -3.39, "RPBE": -1.59}, "agreement": "The slab's 3 methods with dispersion agree on the sign, and span 0.47 eV, or 12% of r²SCAN+rVV10's value. RPBE, without dispersion, has the same sign as r²SCAN+rVV10."}, "relaxed_poses_above_the_lowest_in_r²SCAN+rVV10_eV": "0.00 (it reacted), 0.11 (it reacted), 0.22, 0.35, 0.36, 0.36. These are the relaxations' own energies, before any search for a lower magnetic state.", "held_by": "4 bonds between its Ti and the face's W and 4 bonds between its Cl and the face's W", "shortest_distances_Å": {"its Ti to the face's W": 2.7, "its Cl to the face's W": 2.5}, "its_most_stretched_bond": "Ti–Cl, by 11%", "states": {"the surface alone": {"bonded_neighbours_Å": {"W56": "10 W at 2.68 to 3.16", "W57": "10 W at 2.68 to 3.16"}, "bader_charges_e": {"W56": -0.06, "W57": -0.06}, "work_function_eV": 4.99, "d_band_centres_from_the_fermi_level_eV": {"W56": -0.2, "W57": -0.2}, "dipole_e_Å": 0.06}, "the free molecule": {"bonded_neighbours_Å": {"Ti65": "Cl69 2.17, Cl67 2.17, Cl66 2.17, Cl68 2.17"}, "bader_charges_e": {"Ti65": 2.03}, "homo_lumo_gap_eV": {"r²SCAN+rVV10": 4.07}}, "the bound molecule": {"bonded_neighbours_Å": {"W56": "Cl69 2.53, 10 W at 2.70 to 3.27, Ti65 2.70", "W57": "Cl67 2.53, 10 W at 2.70 to 3.27, Ti65 2.70", "Ti65": "Cl67 2.40, Cl69 2.40, Cl68 2.41, Cl66 2.41, W56 2.70, W57 2.70, W60 3.02, W53 3.02"}, "bader_charges_e": {"W56": 0.07, "W57": 0.07, "Ti65": 1.51, "sum over the atoms from the gas": -1.04}, "work_function_eV": 4.66, "dipole_e_Å": 0.27}}, "vibrations": {"method": "r²SCAN+rVV10, harmonic, with imaginary wavenumbers written as negative", "moving_atoms": "Cl4Ti", "zero_point_energy_less_the_reactants_eV": 0.01, "wavenumbers_per_cm": [331, 320, 290, 250, 236, 198, 193, 182, 149, 137, 135, 113, 73, 56, 54]}, "positions_Å": "W53 6.42 5.14 12.76; W56 7.27 2.54 12.68; W57 9.16 5.21 12.68; W60 10.01 2.60 12.76; Ti65 8.21 3.87 14.83; Cl66 6.27 5.24 15.25; Cl67 9.59 5.82 15.09; Cl68 10.15 2.50 15.25; Cl69 6.83 1.92 15.09"}, "reactions": [{"sort": "scission of its Ti–Cl bond", "equation": "TiCl₄ → TiCl₂* + Cl* + Cl*, in which further bonds part too", "reacting_bonds": {"where_the_path's_search_began": "over one W atom", "bonds_to_break": ["Ti65–Cl67"], "pairs_that_the_search_drew_together": ["Ti65–W52", "Cl67–W52"]}, "outcome": "No barrier was found along this path. DFT followed it downhill to the reacted state. It starts 0.11 eV below the reactants apart, with the gas's nearest atom 3.9 Å from one of the surface's. The product has a lower form, which a learned potential found and DFT relaxed, and the way to it wasn't calculated. The reaction energy is that form's.", "doubts": ["Some of these results are doubtful; see the notes after them."], "values": [{"quantity": "reaction energy with all the products on the surface, from the reactants apart", "eV": {"r²SCAN+rVV10": -4.19, "optB88-vdW": -3.57, "rev-vdW-DF2": -3.73, "RPBE": -1.91}, "agreement": "The slab's 3 methods with dispersion agree on the sign, and span 0.62 eV, or 15% of r²SCAN+rVV10's value. RPBE, without dispersion, has the same sign as r²SCAN+rVV10."}], "states": [{"state": "the path's start", "is": "no minimum, but the point from which DFT's free relaxation began, as the potential's search placed it", "energy_eV": -0.11, "lengths_Å": {"Ti65–Cl67": 2.19, "Ti65–W52": 4.52, "Cl67–W52": 5.42}}, {"state": "the path's end", "is": "a minimum", "energy_eV": -4.01, "lengths_Å": {"Ti65–Cl67": 3.3, "Ti65–W52": 2.63, "Cl67–W52": 5.23}, "bonded_neighbours_Å": {"W52": "Cl66 2.61, Ti65 2.63, 10 W at 2.70 to 3.20", "Ti65": "Cl69 2.33, Cl68 2.34, W53 2.63, W52 2.63, W56 2.91, W49 3.03", "Cl67": "W54 2.49, W58 2.57, W53 2.61"}, "bader_charges_e": {"W52": -0.04, "Ti65": 1.35, "Cl67": -0.65, "sum over the atoms from the gas": -1.29}, "work_function_eV": 4.42, "dipole_e_Å": 0.41, "other_bonds_since_the_reactants": "W49–Ti65, W49–Cl68, W52–Cl66, W53–Ti65, W53–Cl67, W54–Cl67, W56–Ti65, W56–Cl69 and 3 more formed, and Ti65–Cl66 parted"}, {"state": "the settled product", "bonded_neighbours_Å": {"W52": "Ti65 2.59, 10 W at 2.66 to 3.20", "Ti65": "Cl69 2.34, Cl68 2.34, W52 2.59, W53 2.67, W56 2.92, W49 2.99", "Cl67": "W54 2.48, W58 2.55, W53 2.61"}, "bader_charges_e": {"W52": -0.22, "Ti65": 1.32, "Cl67": -0.65}, "work_function_eV": 4.47, "dipole_e_Å": 0.38}], "positions_Å": {"the settled product": "W49 3.65 5.14 12.76; W52 4.56 2.55 12.60; W53 6.41 5.16 12.67; W54 5.42 7.80 12.65; W56 7.28 2.60 12.78; W58 8.24 7.72 12.64; W59 -0.03 0.02 12.65; W63 2.79 -0.04 12.64; W64 1.80 2.60 12.66; Ti65 5.43 3.76 14.72; Cl66 1.49 0.87 14.56; Cl67 6.75 6.92 14.56; Cl68 3.68 5.18 15.34; Cl69 7.29 2.50 15.36"}, "notes_on_the_results": {"doubts": ["By the path's end, W49–Ti65, W52–Cl66, W53–Ti65, W56–Ti65, W63–Cl66 and W64–Cl66 formed, and Ti65–Cl66 parted too. The energies include that."]}}], "rates": {"about": "Rates are by transition-state theory, from each named method's energies on r²SCAN+rVV10's structures, with a value for each temperature. The spread is the range of the methods' logarithms. rev-vdW-DF2 and optB88-vdW are close kin, so their agreement shows little. Gases are ideal, with their translation, rigid rotation, symmetry number and spin. Calculated vibrations are r²SCAN+rVV10's harmonic ones, of the whole molecule and of the surface's light atoms that it engages. A small imaginary one counts as real, and any under 50 cm⁻¹ is raised to that. Every site is taken to cover 0.2 nm², to match the calculated one, to ignore its neighbours and to trap each molecule that strikes it while it's empty. Desorption follows from that by detailed balance. “At once” marks a constant over kT/h, about 10¹³ s⁻¹, where this theory fails and no spread is given. A reaction's rate is how fast an unreacted site is converted for good, if that were its only reaction. A product can fall back until its by-product leaves, or until a further step uses it up, which is assumed to take a second. Only the time that a site spends unreacted is counted, so a rate can exceed that step's. A reaction with no barrier, whose product lies below the bound molecule, is taken straight from the gas, with no wait as that molecule, so its rate is an upper limit. The rate includes the wait for a molecule, so it can't exceed the collisions, and methods that all reach that limit may still differ on the barrier. Tunnelling, other conformers and a weakly bound molecule's free gliding are left out, so the spread isn't the whole error. These are single steps on an ideal face, and not rates of growth.", "celsius": [150, 250, 350, 450], "gas_pressure_Pa": 10, "log10_collisions_with_a_site_per_second": [4.3, 4.2, 4.2, 4.2], "the_whole_molecule": {"vibrations": "calculated", "entropy_of_adsorption_J_per_mol_K_at_250_C_and_1_bar": -179, "desorption": {"log10_prefactor_per_second_at_250_C": 17.4, "arrhenius_activation_energy_eV_at_250_C": {"r²SCAN+rVV10": 3.68, "rev-vdW-DF2": 3.29, "optB88-vdW": 3.21}, "log10_rate_constant_per_second": {"r²SCAN+rVV10": [-26.5, -18.1, -12.4, -8.4], "rev-vdW-DF2": [-21.8, -14.3, -9.3, -5.6], "optB88-vdW": [-20.9, -13.6, -8.6, -5.1], "spread": [5.6, 4.5, 3.8, 3.3]}}, "log10_share_of_sites_taken_if_it_did_not_react": {"r²SCAN+rVV10": [0.0, 0.0, 0.0, 0.0], "rev-vdW-DF2": [0.0, 0.0, 0.0, 0.0], "optB88-vdW": [0.0, 0.0, 0.0, 0.0], "spread": [0.0, 0.0, 0.0, 0.0]}}, "reactions": [{"equation": "TiCl₄ → TiCl₂* + Cl* + Cl*, in which further bonds part too", "note": "No barrier was found on the path to its product, so its rate is an upper limit.", "vibrations": "calculated", "log10_chance_that_a_colliding_molecule_reacts_before_it_leaves": {"r²SCAN+rVV10": [0.0, 0.0, 0.0, 0.0], "rev-vdW-DF2": [0.0, 0.0, 0.0, 0.0], "optB88-vdW": [0.0, 0.0, 0.0, 0.0], "spread": [0.0, 0.0, 0.0, 0.0]}, "log10_rate_per_site_per_second": {"r²SCAN+rVV10": [4.3, 4.2, 4.2, 4.2], "rev-vdW-DF2": [4.3, 4.2, 4.2, 4.2], "optB88-vdW": [4.3, 4.2, 4.2, 4.2], "spread": [0.0, 0.0, 0.0, 0.0]}}]}, "run_times": ["placing of the adsorbate's starts, by geometry alone: 2 s on 4 vCPUs (Intel Xeon).", "relaxations with a learned potential, and not DFT, 2 runs (69 atoms): 1 to 25 s each on one shared H100.", "anneals by molecular dynamics, and relaxations with a learned potential, and not DFT, 3 runs (69 atoms): 39 to 151 s each on one shared H100.", "search for poses with the learned potential PET-MAD-S 1.6.0 and D3 (69 atoms): 564 s on 16 vCPUs (AMD EPYC).", "r²SCAN+rVV10 relaxation, with the learned potential PET-MAD choosing the steps, 8 runs (64 to 69 atoms): 85 to 497 s each on 16 vCPUs (AMD EPYC, Intel Xeon).", "r²SCAN+rVV10 single point, with a search for lower electronic states, 7 runs (64 to 69 atoms): 472 to 772 s each on 16 vCPUs (AMD EPYC).", "r²SCAN+rVV10 relaxation of a molecule in the DFT code, with the learned potential PET-MAD choosing the steps (5 atoms): 19 s on 8 vCPUs (AMD EPYC).", "r²SCAN+rVV10 single point of a molecule in the DFT code, with a search for lower electronic states (5 atoms): 26 s on 8 vCPUs (AMD EPYC).", "search for the step's paths with the learned potential PET-MAD and D3(BJ) (69 atoms): 352 s on 32 vCPUs (AMD EPYC).", "r²SCAN+rVV10 search for saddles and their ends in the DFT code, with the learned potential PET-MAD choosing the steps, 2 runs (69 atoms): 1,384 to 3,580 s each on 32 vCPUs (AMD EPYC, Intel Xeon).", "rev-vdW-DF2 single point of a molecule in the DFT code, with a search for lower electronic states (5 atoms): 15 s on 8 vCPUs (AMD EPYC).", "optB88-vdW single point of a molecule in the DFT code, with a search for lower electronic states (5 atoms): 17 s on 8 vCPUs (AMD EPYC).", "RPBE single point of a molecule in the DFT code, with a search for lower electronic states (5 atoms): 11 s on 8 vCPUs (AMD EPYC).", "rev-vdW-DF2 single point, with a search for lower electronic states, 5 runs (64 to 69 atoms): 237 to 877 s each on 16 vCPUs (AMD EPYC, Intel Xeon).", "optB88-vdW single point, with a search for lower electronic states, 5 runs (64 to 69 atoms): 236 to 518 s each on 16 vCPUs (AMD EPYC, Intel Xeon).", "RPBE single point, with a search for lower electronic states, 5 runs (64 to 69 atoms): 229 to 913 s each on 16 vCPUs (AMD EPYC, Intel Xeon).", "r²SCAN+rVV10 force constants by finite differences in the DFT code, 2 runs (69 atoms): 3,459 to 4,107 s each on 16 vCPUs (Intel Xeon).", "r²SCAN+rVV10 force constants by finite differences in the DFT code (5 atoms): 113 s on 8 vCPUs (AMD EPYC)."]}